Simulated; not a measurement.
{"material": "Pbcn Mo₂C(010) on P4₂/mnm TaO₂(100)", "family": "joints between two conductors", "design": {"substrate": "TaO2", "film": "Mo2C", "fit": 1}, "method": "One abrupt interface between two stoichiometric slabs in vacuum, at 0 K, with the film strained to the substrate. Indices are on the axes of each space group's standard setting. Each crystal was relaxed beforehand in r²SCAN+rVV10 in VASP. The learned potential PET-MAD ranked its faces and endings, and with D3 chose the arrangement, and but for magnetic metals and some other magnets set the film's thinning and inner displacements and each slab's far face, which DFT holds as they are. r²SCAN+rVV10 in our DFT code (PAW, 480 eV, dipole correction) relaxed up to 6 Å on each side of the interface, and the same atoms of each slab alone, for up to three pairs of endings. The values are those of the pair whose joined cell has the lowest energy in that DFT, once their unlike far faces are allowed for. The joined cells have the same atoms, and what one far face costs more than another is taken from single points of the same method, on slabs as wide as one repeat of the ending, which have those far faces, as the potential relaxed them, under the same top.", "check_against_measurements": {"summary": "The works were compared with published values for 30 pairs. The 6 pairs of solid elements, whose values rest on estimated surface energies, were 0.27 J/m² off (root mean square), but the 24 of a metal on a carbide, nitride or boride, mostly measured as liquid drops and then raised by 28% (the median by which the solid metals' calculated surface energies exceed their liquids' measured surface tensions), were 1.3 J/m² too high on average, and their differences hardly beat predicting none (1.15 against 1.26 J/m²). The work functions of 41 faces, nearly all of elements, were 0.31 eV off, and 0.11 eV too low on average. Works between other compounds, and the distance, are unchecked. About a fifth of the library was added after this comparison: most of its magnets, ordered alloys and semimetals, every crystal of over 24 atoms, and those with Pr, Nd or a noble gas.", "properties": {"work of separation": {"bar": "missed, with an error in a change of 1.18 J/m², against a bar of 0.45 and 1.44 for predicting no change", "least_change_taken_as_resolved": "1.45 J/m²"}, "contact potential": {"bar": "missed, with an error in a change of 0.41 eV, against a bar of 0.30 and 0.82 for predicting no change", "least_change_taken_as_resolved": "0.45 eV"}}}, "warnings": ["Nothing tests how far the two crystals would react in time, or whether this interface could be grown. Other faces, endings or oxygen contents can give very different values."], "caution": "Some of these results are doubtful; see the notes after them.", "substrate": {"formula": "TaO2", "space_group": "P4_2/mnm", "lattice_lengths_A": [4.948, 4.948, 2.853], "face": "(100)", "cells_in_the_ending": 1, "outer_planes_before_relaxing": "O, Ta at 1.1 Å, O at 2.1 Å, O at 2.5 Å", "on_the_relaxed_bare_face": "each element's outermost atom lies at a depth of 0.0 Å for O and 1.4 Å for Ta", "bare_work_function_eV": 4.42}, "film": {"formula": "Mo2C", "space_group": "Pbcn", "lattice_lengths_A": [4.721, 6.046, 5.207], "face": "(010)", "cells_in_the_ending": 1, "outer_planes_before_relaxing": "Mo₂C, Mo₂C at 1.5 Å", "on_the_relaxed_bare_face": "each element's outermost atom lies at a depth of 0.0 Å for C and 0.3 Å for Mo", "note": "The lattice lengths are the unstrained crystal's, and the bare levels the strained film's.", "bare_work_function_eV": 4.24}, "fit": "3 cells of Mo₂C(010) on 5 of TaO₂(100), with [001] along [010], in 70.6 Å² and 147 atoms; the film is strained by +0.7% and −5.0% in the plane and +2.2% along its normal", "values": {"work_of_separation_J_per_m2": 2.71, "shortest_distance_across_A": 2.08, "contact_potential_eV": -0.18}, "standard_errors": {}, "definitions": {"work_of_separation_J_per_m2": "The energy to part the interface into two relaxed slabs, with the film still strained.", "shortest_distance_across_A": "The shortest distance between an atom of the substrate and one of the film.", "contact_potential_eV": "The film's work function less the substrate's, on the bare faces that join."}, "search": ["the learned potential PET-MAD, with D3's dispersion, relaxed 32 placings of 2 pairs of endings, and has a work of separation of 2.71 J/m² for this one", "TaO₂ ends, before relaxing and in one cell of its face, in O, Ta at 1.1 Å, O at 2.1 Å, O at 2.5 Å", "Mo₂C ends, before relaxing and in one cell of its face, in Mo₂C, Mo₂C at 1.5 Å"], "other_endings": ["in the same DFT with Mo₂C ending in another arrangement of the same planes, which ranks 0.11 J/m² behind: contact potential −0.03 eV and work of separation 2.81 J/m², with a bare work function of 4.40 eV for Mo₂C and Mo–O nearest across (its joined cell's furthest atom, of Ta, moved 0.75 Å)"], "bonding": "shortest distance across 2.08 Å (Mo–O, the film's atom first); contacts within 1.17 times their covalent radii and 0.7 Å of both atoms' shortest: Mo–O 11.3 per nm² at 2.08–2.45 Å, C–Ta 5.7 per nm² at 2.16–2.31 Å, Mo–Ta 5.7 per nm² at 2.56–2.75 Å", "structure": {"cell_A": [[0.0, 4.948, 0.0], [-14.267, 0.0, 0.0], [0.0, 0.0, 38.4]], "symbols": "O Ta O O Ta O O Ta O O Ta O O Ta O O Ta O O Ta O O Ta O O Ta O O Ta O O Ta O O Ta O O Ta O O Ta O O Ta O O Ta O O Ta O O Ta O O Ta O O Ta O O Ta O O Ta O O Ta O O Ta O O Ta O C Mo Mo Mo Mo C C Mo Mo Mo Mo C C Mo Mo Mo Mo C C Mo Mo Mo Mo C C Mo Mo Mo Mo C C Mo Mo Mo Mo C C Mo Mo Mo Mo C C Mo Mo Mo Mo C C Mo Mo Mo Mo C C Mo Mo Mo Mo C C Mo Mo Mo Mo C C Mo Mo Mo Mo C", "substrate_atoms": 75, "positions_from_the_learned_potential_A": [[-9.98, 0.39, 7.2], [-11.41, 4.9, 8.43], [-9.98, 3.62, 9.13], [-11.42, 1.28, 9.78], [-9.99, 2.45, 10.81], [-11.42, 3.62, 11.78], [-9.99, 1.1, 12.23], [-11.41, 0.0, 13.27], [-9.97, 3.8, 14.24], [-11.38, 1.38, 14.71], [-10.0, 2.5, 15.82], [-11.44, 3.78, 16.56], [-10.02, 1.16, 17.35], [-11.63, 0.07, 18.38], [-10.09, 3.72, 18.64], [-7.13, 0.39, 7.2], [-8.56, 4.9, 8.43], [-7.13, 3.62, 9.13], [-8.56, 1.28, 9.78], [-7.13, 2.45, 10.81], [-8.56, 3.62, 11.78], [-7.14, 1.1, 12.23], [-8.56, 0.0, 13.27], [-7.13, 3.77, 14.21], [-8.6, 1.32, 14.75], [-7.27, 2.47, 15.7], [-8.48, 3.69, 16.68], [-7.11, 1.18, 17.28], [-8.6, 0.06, 18.29], [-6.96, 3.87, 18.97], [-4.28, 0.39, 7.2], [-5.7, 4.9, 8.43], [-4.28, 3.62, 9.13], [-5.71, 1.28, 9.78], [-4.28, 2.45, 10.81], [-5.71, 3.62, 11.78], [-4.28, 1.1, 12.23], [-5.71, 0.0, 13.27], [-4.3, 3.78, 14.2], [-5.73, 1.37, 14.79], [-4.12, 2.52, 15.72], [-5.74, 3.53, 16.54], [-4.21, 1.22, 17.25], [-5.61, 4.94, 17.85], [-4.23, 3.7, 18.8], [-1.42, 0.39, 7.2], [-2.85, 4.9, 8.43], [-1.42, 3.62, 9.13], [-2.86, 1.28, 9.78], [-1.43, 2.45, 10.81], [-2.86, 3.62, 11.78], [-1.43, 1.1, 12.23], [-2.85, 0.0, 13.27], [-1.43, 3.79, 14.2], [-2.84, 1.33, 14.71], [-1.52, 2.48, 15.77], [-2.84, 3.72, 16.63], [-1.49, 1.19, 17.33], [-2.87, 0.28, 18.64], [-1.53, 3.65, 18.89], [-12.84, 0.39, 7.2], [-14.26, 4.9, 8.43], [-12.84, 3.62, 9.13], [-0.0, 1.28, 9.78], [-12.84, 2.45, 10.81], [-0.0, 3.62, 11.78], [-12.84, 1.1, 12.23], [0.0, 0.0, 13.27], [-12.85, 3.79, 14.17], [-14.26, 1.42, 14.74], [-12.72, 2.51, 15.74], [-14.25, 3.6, 16.51], [-12.89, 1.15, 17.13], [-0.04, 4.92, 18.07], [-12.84, 3.5, 18.63], [-1.62, 3.56, 31.2], [-2.9, 0.1, 30.83], [-0.36, 2.06, 30.83], [-0.37, 4.38, 29.56], [-2.88, 2.73, 29.57], [-1.63, 1.08, 29.59], [-13.51, 3.56, 27.97], [-0.46, 1.89, 27.97], [-2.79, 0.27, 27.98], [-2.79, 2.74, 26.46], [-0.46, 4.37, 26.46], [-13.52, 1.08, 26.47], [-1.65, 3.56, 24.89], [-2.84, 0.28, 24.87], [-0.41, 1.9, 24.89], [-0.41, 4.39, 23.43], [-2.81, 2.78, 23.3], [-1.63, 1.11, 23.35], [-13.5, 3.53, 21.86], [-0.46, 1.85, 21.75], [-2.83, 0.35, 21.75], [-2.86, 2.75, 20.28], [-0.62, 4.42, 20.59], [-13.45, 0.92, 19.92], [-6.38, 3.56, 31.2], [-7.65, 0.1, 30.83], [-5.11, 2.06, 30.83], [-5.12, 4.38, 29.56], [-7.64, 2.73, 29.57], [-6.38, 1.08, 29.59], [-4.0, 3.56, 27.97], [-5.22, 1.89, 27.97], [-7.54, 0.27, 27.98], [-7.54, 2.74, 26.46], [-5.22, 4.37, 26.46], [-4.0, 1.08, 26.47], [-6.36, 3.56, 24.92], [-7.6, 0.26, 24.93], [-5.14, 1.91, 24.89], [-5.16, 4.38, 23.41], [-7.6, 2.72, 23.47], [-6.35, 1.09, 23.43], [-4.04, 3.6, 21.75], [-5.27, 1.92, 21.79], [-7.58, 0.27, 21.94], [-7.57, 2.63, 20.5], [-5.41, 4.52, 20.45], [-4.13, 1.17, 20.15], [-11.13, 3.56, 31.2], [-12.41, 0.1, 30.83], [-9.87, 2.06, 30.83], [-9.88, 4.38, 29.56], [-12.4, 2.73, 29.57], [-11.14, 1.08, 29.59], [-8.76, 3.56, 27.97], [-9.98, 1.89, 27.97], [-12.3, 0.27, 27.98], [-12.3, 2.74, 26.46], [-9.97, 4.37, 26.46], [-8.76, 1.08, 26.47], [-11.16, 3.54, 24.92], [-12.37, 0.26, 24.9], [-9.93, 1.88, 24.9], [-9.94, 4.37, 23.46], [-12.36, 2.71, 23.4], [-11.18, 1.05, 23.38], [-8.73, 3.51, 21.92], [-10.0, 1.88, 21.84], [-12.31, 0.28, 21.68], [-12.38, 2.68, 20.4], [-9.99, 4.41, 20.56], [-8.75, 1.08, 20.22]], "relaxed_positions_A": [[-9.98, 0.39, 7.2], [-11.41, 4.9, 8.43], [-9.98, 3.62, 9.13], [-11.42, 1.28, 9.78], [-9.99, 2.45, 10.81], [-11.42, 3.62, 11.78], [-9.99, 1.1, 12.23], [-11.41, 0.0, 13.27], [-9.96, 3.84, 14.28], [-11.35, 1.41, 14.76], [-9.81, 2.5, 15.88], [-11.39, 3.45, 16.4], [-10.08, 1.24, 17.42], [-11.66, 0.53, 18.68], [-10.29, 3.99, 18.73], [-7.13, 0.39, 7.2], [-8.56, 4.9, 8.43], [-7.13, 3.62, 9.13], [-8.56, 1.28, 9.78], [-7.13, 2.45, 10.81], [-8.56, 3.62, 11.78], [-7.14, 1.1, 12.23], [-8.56, 0.0, 13.27], [-7.14, 3.85, 14.27], [-8.56, 1.4, 14.76], [-7.01, 2.5, 15.79], [-8.54, 3.67, 16.75], [-7.37, 1.24, 17.33], [-8.63, 0.07, 18.46], [-6.87, 4.06, 18.89], [-4.28, 0.39, 7.2], [-5.7, 4.9, 8.43], [-4.28, 3.62, 9.13], [-5.71, 1.28, 9.78], [-4.28, 2.45, 10.81], [-5.71, 3.62, 11.78], [-4.28, 1.1, 12.23], [-5.71, 0.0, 13.27], [-4.29, 3.83, 14.22], [-5.73, 1.38, 14.61], [-4.45, 2.49, 15.76], [-5.67, 3.89, 16.57], [-3.97, 1.32, 17.33], [-5.63, 5.37, 17.76], [-4.2, 4.02, 18.78], [-1.42, 0.39, 7.2], [-2.85, 4.9, 8.43], [-1.42, 3.62, 9.13], [-2.86, 1.28, 9.78], [-1.43, 2.45, 10.81], [-2.86, 3.62, 11.78], [-1.43, 1.1, 12.23], [-2.85, 0.0, 13.27], [-1.42, 3.82, 14.24], [-2.88, 1.42, 14.75], [-1.57, 2.51, 15.8], [-2.86, 3.6, 16.5], [-1.43, 1.15, 17.32], [-2.8, 0.49, 18.77], [-1.55, 3.79, 18.94], [-12.84, 0.39, 7.2], [-14.26, 4.9, 8.43], [-12.84, 3.62, 9.13], [-0.0, 1.28, 9.78], [-12.84, 2.45, 10.81], [-0.0, 3.62, 11.78], [-12.84, 1.1, 12.23], [0.0, 0.0, 13.27], [-12.86, 3.8, 14.19], [-14.31, 1.42, 14.75], [-12.79, 2.44, 15.67], [-14.28, 3.46, 16.53], [-12.86, 1.09, 17.1], [0.01, 4.94, 18.16], [-12.69, 3.77, 18.57], [-1.6, 3.81, 31.26], [-2.88, 0.36, 30.88], [-0.34, 2.32, 30.89], [-0.35, 4.64, 29.62], [-2.87, 2.98, 29.62], [-1.61, 1.34, 29.64], [-13.5, 3.81, 28.03], [-0.44, 2.15, 28.03], [-2.77, 0.53, 28.03], [-2.77, 3.0, 26.52], [-0.44, 4.63, 26.52], [-13.5, 1.34, 26.52], [-1.61, 3.82, 24.96], [-2.83, 0.53, 24.94], [-0.39, 2.17, 24.95], [-0.35, 4.65, 23.5], [-2.81, 3.02, 23.42], [-1.6, 1.35, 23.43], [-13.47, 3.8, 21.87], [-0.42, 2.14, 21.86], [-2.82, 0.59, 21.88], [-2.77, 2.98, 20.47], [-0.61, 4.73, 20.64], [-13.42, 1.18, 19.96], [-6.36, 3.81, 31.26], [-7.63, 0.36, 30.88], [-5.1, 2.32, 30.89], [-5.11, 4.64, 29.62], [-7.62, 2.98, 29.62], [-6.36, 1.34, 29.64], [-3.98, 3.81, 28.03], [-5.2, 2.15, 28.03], [-7.52, 0.53, 28.03], [-7.53, 3.0, 26.52], [-5.2, 4.63, 26.52], [-3.98, 1.34, 26.52], [-6.35, 3.8, 24.97], [-7.57, 0.51, 24.99], [-5.12, 2.16, 24.96], [-5.14, 4.63, 23.47], [-7.58, 2.96, 23.51], [-6.35, 1.33, 23.46], [-4.01, 3.85, 21.85], [-5.2, 2.19, 21.88], [-7.5, 0.51, 21.92], [-7.55, 2.91, 20.51], [-5.34, 4.79, 20.43], [-4.04, 1.42, 20.28], [-11.11, 3.81, 31.26], [-12.39, 0.36, 30.88], [-9.85, 2.32, 30.89], [-9.86, 4.64, 29.62], [-12.38, 2.98, 29.62], [-11.12, 1.34, 29.64], [-8.74, 3.81, 28.03], [-9.96, 2.15, 28.03], [-12.28, 0.53, 28.03], [-12.28, 3.0, 26.52], [-9.95, 4.63, 26.52], [-8.74, 1.34, 26.52], [-11.13, 3.8, 24.96], [-12.36, 0.52, 24.96], [-9.91, 2.15, 24.96], [-9.88, 4.64, 23.53], [-12.34, 2.98, 23.45], [-11.15, 1.31, 23.43], [-8.69, 3.75, 21.96], [-10.0, 2.13, 21.87], [-12.31, 0.54, 21.8], [-12.3, 2.92, 20.44], [-9.95, 4.67, 20.67], [-8.71, 1.34, 20.25]], "largest_force_eV_per_A": 0.085}, "notes_on_the_results": {"warnings": ["The comparison with measurements ranked the pairs of endings by their works of separation less the learned potential's costs of cutting their faces, and wasn't repeated with this ranking."]}, "run_times": ["structure search with the learned potential PET-MAD and D3 (147 atoms): 299 s on 16 vCPUs (AMD EPYC).", "r²SCAN+rVV10 relaxation of a slab in our DFT code, 7 runs (72 to 147 atoms): 94 to 1,696 s each on 16 vCPUs (AMD EPYC).", "r²SCAN+rVV10 single point of a slab in our DFT code, 5 runs (72 to 147 atoms): 44 to 303 s each on 16 vCPUs (AMD EPYC).", "r²SCAN+rVV10 single points of two or three slabs that differ in their far faces, for the ranking, in our DFT code (24 to 36 atoms): 112 s on 16 vCPUs (Intel Xeon)."]}